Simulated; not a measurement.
{"step": "CH3NC(CH3)O* + O* → CH3C(O)NCH2* + OH*", "face": "Ru(0001)", "about": "Part of a network of reactions for the thermal atomic layer deposition of Ru on itself. The slab was cut from the crystal at rev-vdW-DF2's lattice (a = 2.711, c = 4.276 Å), and is 6.4 Å thick, with its lowest 50% of atoms held. In rev-vdW-DF2's tests of this slab with Cl, CO and an adatom, a finer k-mesh than the energies' moved an energy of adsorption by up to 0.01 eV (0.5%), a wider cell (where the site was the same) by 0.01 eV (0.6%), and more held layers by 0.07 eV (3.3%), where the percentages are of those energies' mean size.", "method": "Plane-wave PAW DFT in our DFT code. rev-vdW-DF2 made the structures and vibrations, from starts that learned potentials proposed, and r²SCAN+rVV10, optB88-vdW and RPBE are single points on those structures. optB88-vdW is close kin to rev-vdW-DF2, so their agreement shows little, and RPBE has no dispersion, so it binds large fragments too weakly. A star marks what is adsorbed. Each fragment is alone in its cell on a clean face, where a film that grows is crowded and rough. Energies are electronic, with no zero-point energy unless they say so. The slab is Ru64, with its lowest 32 atoms held, in a cell of 1.02 nm² by 25 Å, with a dipole correction. Its k-mesh is 2×2 shifted for structures and 3×3 shifted for energies, which are extrapolated from a Gaussian smearing of 0.2 eV. Each energy had a search for lower electronic states. rev-vdW-DF2's also tested for a magnet, and the other methods have spin only where it found one. Wavenumbers are with the slab held still, so by the reduced mass the stretch of a bond to one of its atoms is too low, by up to about half where that atom is much the lighter. Reactants and products are each at their lowest found, and apart, from runs that aren't among those timed here. Atoms count as bonded within 1.22 times the sum of their covalent radii plus 0.1 Å, and hollows of different stacking aren't told apart.", "search": "The learned potential PET-MAD began 18 scans and 40 guesses with the bonds half made, and refined the lowest, which it also tried at 24 other places. Another learned potential climbed from 32 copies of the lowest tops. DFT tried 3 of the lowest paths, and a lower one may exist. Moves between sites and conformers are taken to be faster than the step. One calculator jumped between all these structures, which is the likely cause of any warning on its trajectory's energy.", "known_errors": ["Against 15 barriers of small molecules on Ru, Rh, Ir and NiAl, derived from measurements (three are those of functionals that match molecular beams, one of them RPBE), the mean absolute error was 0.41 eV (46% of the mean size) in rev-vdW-DF2, 0.50 (55%) in r²SCAN+rVV10, 0.35 (39%) in optB88-vdW and 0.16 (18%) in RPBE. On average rev-vdW-DF2 put the 7 from the gas 0.56 eV (77%) too low, the 5 splittings on the surface 0.29 eV (31%) too low and the 3 recombinations 0.28 eV (22%) too high. In rev-vdW-DF2, 29 differences between them of over 0.2 eV (0.87 on average) were 58% off, and 86% had the right sign. So rev-vdW-DF2 missed our pass mark (0.2 eV and 25%, with differences under 50% off and 85% right in sign). RPBE met it. Trends between faces are barely tested. No measured case had a halogen, a precursor or a large ligand, or was on Mo or a silicide.", "A random 162 steps were searched again on PET-MAD alone, about three times as hard and from another seed. In rev-vdW-DF2 its top was over 0.1 eV lower (about 14% of a typical barrier) in 24, and that much higher in 11. Only 10 of the lower ones were converged saddles that lead to the products, and those were at most 0.5 eV lower.", "As a test of the program alone, VASP made r²SCAN+rVV10 single points on the same structures for 1099 steps of smaller fragments without spin. Its barriers differed from our DFT code's by a mean 0.004 eV (0.6% of their mean size), and by at most 0.03."], "outcome": "The top is a saddle that was converged on DFT's forces, with a negative curvature along its mode. DFT relaxations from its two sides gave the structures before and after it. Those could stop at 0.05 eV/Å, so either may be a shelf and no true minimum.", "top_above_the_reactants_eV": {"rev-vdW-DF2": 1.42, "r²SCAN+rVV10": 1.5, "optB88-vdW": 1.51, "RPBE": 1.53, "range": "0.11 eV, 7% of their mean size (0.09 eV without RPBE)"}, "reaction_energy_eV": {"rev-vdW-DF2": 0.4, "r²SCAN+rVV10": 0.47, "optB88-vdW": 0.46, "RPBE": 0.48, "range": "0.08 eV, 18% of their mean size (0.07 eV without RPBE)", "signs": "agree"}, "rates": {"about": "By transition-state theory, at kT/h over the highest in free energy of the top and the two sides, with no tunnelling, diffusion or count of equivalent paths. Where two fragments meet, a constant is per site, and is to be multiplied by both coverages. The adsorbate's atoms vibrate harmonically on a rigid slab, with imaginary modes and those under 50 cm⁻¹ raised to that, which understates the entropy of what is loosely bound.", "°C": [200, 300, 400], "forward": {"rev-vdW-DF2_zero_point_change_to_the_top_eV": -0.15, "rev-vdW-DF2_prefactor_over_the_top_at_300_°C_per_s": "2.9e+12", "log10_rate_constant_per_s": {"rev-vdW-DF2": [-1.1, 1.3, 3.0], "r²SCAN+rVV10": [-1.9, 0.6, 2.4], "optB88-vdW": [-2.1, 0.5, 2.3], "RPBE": [-2.3, 0.3, 2.2], "range": [1.2, 1.0, 0.8], "range_without_RPBE": [1.0, 0.8, 0.7]}}, "backward": {"rev-vdW-DF2_zero_point_change_to_the_top_eV": -0.1, "rev-vdW-DF2_prefactor_over_the_top_at_300_°C_per_s": "3.4e+12", "log10_rate_constant_per_s": {"rev-vdW-DF2": [2.7, 4.4, 5.6], "r²SCAN+rVV10": [2.6, 4.3, 5.6], "optB88-vdW": [2.3, 4.1, 5.4], "RPBE": [2.4, 4.2, 5.4], "range": [0.4, 0.3, 0.2], "range_without_RPBE": [0.4, 0.3, 0.2]}}}, "in_rev-vdW-DF2": {"apart": {"CH3NC(CH3)O*": "N to 2 Ru; O to 1 Ru", "O*": "O to 3 Ru", "CH3C(O)NCH2*": "C to 1 Ru; N to 2 Ru; O to 1 Ru", "OH*": "O to 3 Ru"}, "along_the_path": {"before": {"eV_against_the_top_on_the_structures_mesh": -1.25, "parting_C1–H2_Å": 1.1, "forming_H2–O12_Å": 2.22, "bonded": "N to 2 Ru; O to 1 Ru; O to 3 Ru"}, "top": {"eV_against_the_top_on_the_structures_mesh": 0.0, "parting_C1–H2_Å": 1.46, "forming_H2–O12_Å": 1.25, "bonded": "C to 1 Ru; H to 1 Ru; N to 2 Ru; O to 1 Ru; O to 3 Ru"}, "after": {"eV_against_the_top_on_the_structures_mesh": -0.93, "parting_C1–H2_Å": 3.94, "forming_H2–O12_Å": 0.97, "bonded": "C to 1 Ru; N to 2 Ru; O to 1 Ru; O to 3 Ru"}}, "at_the_top": {"bonds_to_the_slab_Å": {"C1–Ru(s)": [2.37], "H2–Ru(s)": [1.86], "N5–Ru(s)": [2.2, 2.2], "O11–Ru(s)": [2.12], "O12–Ru(s)": [2.05, 2.05, 2.24]}, "own_bonds_Å": {"C1–N5": 1.47, "N5–C6": 1.37, "C6–C7": 1.5, "C6–O11": 1.26, "H2–O12": 1.25}, "bader_charge_e": -1.23, "bader_charges_e": {"C1": 0.06, "N5": -1.07, "C6": 1.24, "C7": 0.02, "O11": -1.1, "O12": -0.95}, "work_function_eV": {"clean": 5.3, "with_it": 4.21}, "d_band_centre_of_the_bonded_atoms_when_clean_eV": -1.46, "largest_move_of_a_slab_atom_Å": 0.12, "wavenumbers_cm-1": "1405i 48 134 147 150 169 244 274 287 301 330 409 495 538 588 598 634 828 971 981 1005 1049 1121 1208 1290 1348 1391 1403 1422 1494 1618 2888 2953 2959 3006 3071", "structure_Å": "C1 0.00 0.00 2.29; H2 -1.19 0.69 1.80; H3 0.30 0.88 2.89; H4 -0.61 -0.70 2.89; N5 1.18 -0.68 1.75; C6 2.12 -1.22 2.59; C7 1.95 -1.13 4.08; H8 1.00 -1.61 4.39; H9 2.79 -1.63 4.57; H10 1.90 -0.08 4.39; O11 3.13 -1.81 2.13; O12 -2.22 1.28 1.38; Ru(s) -0.65 0.38 0.05; Ru(s) 0.67 -1.91 0.00; Ru(s) 1.99 0.38 0.00; Ru(s) 3.37 -1.95 0.03; Ru(s) -3.49 0.36 0.07; Ru(s) -2.06 2.84 0.07"}}, "run_times": ["a search for a fragment's poses with the learned potential PET-MAD (75 atoms): 266 s on 16 vCPUs (AMD EPYC).", "a search for a step's saddles with the learned potential PET-MAD (76 atoms): 1,606 s on 16 vCPUs (AMD EPYC).", "rev-vdW-DF2 search for a saddle and its ends in our DFT code, with the learned potential PET-MAD choosing the steps (76 atoms): 602 s on 16 vCPUs (AMD EPYC).", "rev-vdW-DF2 relaxation of a slab in our DFT code (64 atoms): 29 s on 16 vCPUs (AMD EPYC).", "rev-vdW-DF2 single point on a slab in our DFT code, with a search for lower electronic states, 3 runs (64 to 76 atoms): 18 to 319 s each on 16 vCPUs (AMD EPYC).", "r²SCAN+rVV10 single point on a slab in our DFT code, with a search for lower electronic states, 2 runs (64 to 76 atoms): 115 to 124 s each on 16 vCPUs (AMD EPYC).", "optB88-vdW single point on a slab in our DFT code, with a search for lower electronic states, 2 runs (64 to 76 atoms): 35 to 47 s each on 16 vCPUs (AMD EPYC).", "RPBE single point on a slab in our DFT code, with a search for lower electronic states, 2 runs (64 to 76 atoms): 31 to 42 s each on 16 vCPUs (AMD EPYC).", "searches for saddles and their ends with a learned potential, and not DFT (76 atoms): 20 s on one shared H100.", "rev-vdW-DF2 force constants of an adsorbate by finite differences in our DFT code, 2 runs (76 atoms): 522 to 600 s each on 16 vCPUs (AMD EPYC)."]}